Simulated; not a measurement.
{"formula": "TbCoSi", "space_group": "P4/nmm", "property": "altermagnetism and spin splitting", "method": {"name": "r²SCAN", "program": "our DFT code", "known_error": "Its classing of a given order agreed with a second analysis for all 137 antiferromagnets in our tests, so it is as sure as the calculated order and structure."}, "notes": ["These values belong to the calculated collinear order, which may well not be the real one, and another order would have others.", "In the calculated order, spins are opposed in half of the Co–Co pairs at 2.84 Å and in all at 4.02 Å. The real crystal's pattern can be another.", "The class leaves out the moments of the 4f electrons that are held in the core, and so holds only while those have no order of their own.", "The remaining notes are on the crystal's structure and ground state.", "Tb is calculated as trivalent, with its 4f electrons held in the core, so their moment and levels are left out. Its PAW file is pslibrary's, regenerated with an added f projector that was set by agreement with VASP.", "r²SCAN can give a metal moments that are too large, or that the real one lacks, and can choose the wrong order."], "caution": "The crystal's structure or ground state is in some doubt; see the notes after the results.", "structure": {"origin_choice": 2, "cell": {"a": 4.017, "c": 6.541}, "sites": [["Tb", "2c", 0.25, 0.25, 0.3133], ["Co", "2a", 0.75, 0.25, 0], ["Si", "2c", 0.25, 0.25, 0.8154]], "relaxed_in": "r²SCAN", "starting_structure": "a calculated one from the Materials Project"}, "values": {"is_altermagnet_without_4f_moments": false, "largest_spin_moment_within_a_sphere_without_4f_moments_μB": 0.91}, "ground_state": {"method": "r²SCAN", "program": "our DFT code", "energy_above_hull_meV_per_atom": 0, "magnetic_order_without_4f_moments": "antiferromagnetic"}, "notes_on_the_results": {"notes": ["It isn't an altermagnet, since a translation takes one spin's atoms to the other's, which makes the two spins' bands the same at every k-point. None of the orders that were searched is one.", "The remaining notes are on the crystal's structure and ground state.", "Learned potentials relaxed some other structures of this formula and put them higher, and DFT didn't calculate them, so one may still be lower.", "In its magnetic order, a distortion strains the crystal by up to 1.0%, which is averaged out in the structure that is given."]}}